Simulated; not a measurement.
{"formula": "BaGa2Te2Se2", "space_group": "Cccm", "property": "Raman spectrum", "method": {"name": "harmonic modes at Γ, from force constants by displacements in r²SCAN+rVV10, and Born charges and Raman tensors by perturbation theory in r²SCAN, with Placzek's formula for a powder's areas at 532 nm and 300 K, off resonance", "program": "The DFT code, with our own scripts for the modes, their symmetries and their areas", "known_error": "In our tests on 40 insulators, half of 110 measured Raman lines were met within 1.4%, and nine in ten within 7%; the line of largest area was the one that is measured strongest in 8 of 10 crystals (whose spectra we took from memory), and no efficiency was set against a measured one."}, "notes": ["Strongest means of largest area. Widths aren't calculated, and a narrow line may stand taller.", "Only a few kinds of bond are examined in naming a mode's motion, so it may also stretch others.", "The values leave out spin–orbit coupling.", "The remaining notes are on the crystal's structure and ground state.", "The gap in r²SCAN+rVV10 is typically 20 to 30% too narrow, by our tests.", "With spin–orbit coupling a gap in r²SCAN+rVV10 is usually too narrow, so it needn't be nearer the real one than the gap without."], "caution": "Some of these results are doubtful; see the notes after them.", "structure": {"cell": {"a": 6.545, "b": 11.786, "c": 11.665}, "sites": [["Ba", "4a", 0, 0, 0.25], ["Ga", "8l", 0.0122, 0.2593, 0], ["Te", "8k", 0.25, 0.25, 0.3297], ["Se", "8l", 0.2338, 0.0916, 0]], "relaxed_in": "r²SCAN+rVV10", "starting_structure": "a calculated one, made by putting other elements into a structure from the Materials Project or the Crystallography Open Database and relaxing it with the learned potential PET-OMat"}, "values": {"lines_allowed_by_symmetry": 21, "strongest_line_cm-1": 174, "strongest_line_percent_of_area": 35, "strongest_line_efficiency_1e-9_per_cm_per_sr": 5500, "total_efficiency_1e-9_per_cm_per_sr": 16000, "lines": [{"frequency_cm-1": 26, "symmetry": "B3g", "area_percent_of_strongest": null, "kinetic_energy_and_motion": "Ba 56%, Te 36%"}, {"frequency_cm-1": 39, "symmetry": "B2g", "area_percent_of_strongest": null, "kinetic_energy_and_motion": "Te 64%, Ba 33%"}, {"frequency_cm-1": 58, "symmetry": "B3g", "area_percent_of_strongest": "<1", "kinetic_energy_and_motion": "Te 62%, Ga 22%, Ba 15%"}, {"frequency_cm-1": 70, "symmetry": "B2g", "area_percent_of_strongest": 71, "kinetic_energy_and_motion": "Te 56%, Ga 28%"}, {"frequency_cm-1": 75, "symmetry": "B1g", "area_percent_of_strongest": 5, "kinetic_energy_and_motion": "Ba 39%, Se 32%, Ga 29%"}, {"frequency_cm-1": 85, "symmetry": "Ag", "area_percent_of_strongest": "<1", "kinetic_energy_and_motion": "Ga 52%, Se 48%"}, {"frequency_cm-1": 89, "symmetry": "B1g", "area_percent_of_strongest": 3, "kinetic_energy_and_motion": "Ba 60%, Ga 24%, Se 17%"}, {"frequency_cm-1": 93, "symmetry": "B2g", "area_percent_of_strongest": 5, "kinetic_energy_and_motion": "Se 91%"}, {"frequency_cm-1": 96, "symmetry": "B3g", "area_percent_of_strongest": "<1", "kinetic_energy_and_motion": "Se 75%, Ba 17%"}, {"frequency_cm-1": 106, "symmetry": "B3g", "area_percent_of_strongest": 2, "kinetic_energy_and_motion": "Te 63%, Se 18%"}, {"frequency_cm-1": 123, "symmetry": "B1g", "area_percent_of_strongest": "<1", "kinetic_energy_and_motion": "Te 73%, Ga 17%"}, {"frequency_cm-1": 124, "symmetry": "Ag", "area_percent_of_strongest": 38, "kinetic_energy_and_motion": "Te 69%, Ga 20%"}, {"frequency_cm-1": 127, "symmetry": "B2g", "area_percent_of_strongest": 2, "kinetic_energy_and_motion": "Ba 46%, Te 39%"}, {"frequency_cm-1": 174, "symmetry": "B3g", "area_percent_of_strongest": "<1", "kinetic_energy_and_motion": "Ga 66%, Te 33%"}, {"frequency_cm-1": 174, "symmetry": "Ag", "area_percent_of_strongest": 100, "kinetic_energy_and_motion": "Se 64%, Te 24%"}, {"frequency_cm-1": 176, "symmetry": "B1g", "area_percent_of_strongest": "<1", "kinetic_energy_and_motion": "Se 67%, Te 21%"}, {"frequency_cm-1": 179, "symmetry": "B2g", "area_percent_of_strongest": 46, "kinetic_energy_and_motion": "Ga 59%, Te 39%"}, {"frequency_cm-1": 198, "symmetry": "Ag", "area_percent_of_strongest": 2, "kinetic_energy_and_motion": "Se 52%, Ga 48%; stretches Ga–Se"}, {"frequency_cm-1": 198, "symmetry": "B1g", "area_percent_of_strongest": 5, "kinetic_energy_and_motion": "Se 52%, Ga 47%; stretches Ga–Se"}, {"frequency_cm-1": 265, "symmetry": "Ag", "area_percent_of_strongest": 9, "kinetic_energy_and_motion": "Ga 68%, Se 26%; stretches Ga–Se"}, {"frequency_cm-1": 265, "symmetry": "B1g", "area_percent_of_strongest": 2, "kinetic_energy_and_motion": "Ga 72%, Se 22%; stretches Ga–Se"}], "optical_modes_by_where_symmetry_allows_them": {"Raman": "5Ag + 6B1g + 5B2g + 5B3g", "infrared": "3B1u + 6B2u + 6B3u", "neither Raman nor infrared": "3Au"}, "mean_electronic_permittivity": 6.45}, "ground_state": {"method": "r²SCAN+rVV10", "program": "dft", "energy_above_hull_meV_per_atom": 19, "magnetic_order": "none"}, "notes_on_the_results": {"notes": ["Its lines under 50 cm⁻¹ aren't counted among the strongest, in the shares or in the efficiencies. They lie close to the laser's own line, and their areas go nearly as the inverse square of an unsure frequency. As calculated, and in percent of the strongest line above 50 cm⁻¹, those areas are under 1 at 26 and under 1 at 39 cm⁻¹.", "The line at 70 cm⁻¹ is 71% as strong as the strongest, so the calculation's error could make them change places.", "In the vibration at 174 cm⁻¹, with the largest move of an atom taken as 0.1 Å, the first-order changes of length include +0.03 to +0.07 Å for Ga–Se (2.42 to 2.45 Å long, and changing most at 2.45), +0.07 Å for Ga–Te (2.63 Å long) and −0.03 Å for Ba–Se (3.47 Å long).", "With a least direct gap of only 1.40 eV in r²SCAN+rVV10, the Raman strengths are rough, and in our test a gap of 1.2 eV gave ZnO the wrong strongest line. They grow fast as a gap narrows, so any error in the gap shows in them, and a laser of 2.33 eV that is near the real gap, or above it, gives other strengths, by resonance.", "A separate calculation of its harmonic spectrum, by frozen waves, found no imaginary mode at its own wavevectors."]}, "run_times": {"this_property": ["r²SCAN+rVV10 finite-difference Γ-point phonons with their ground state (14 atoms, 48 k-points): 90 s on 16 vCPUs (AMD EPYC).", "r²SCAN DFPT permittivity and Born charges with their ground state (14 atoms, 48 k-points, further k-points of its own for the field's response): 88 s on 16 vCPUs (AMD EPYC).", "r²SCAN DFPT Raman tensors and χ⁽²⁾ with their ground state (14 atoms, 32 k-points, 196-point k-mesh for the density and further k-points of its own for the field's response): 20 min on 16 vCPUs (Intel Xeon).", "Together these used 6.1 vCPU-hours."]}}